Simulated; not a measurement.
{"formula": "LaPt4In", "space_group": "F-43m", "property": "surface energy and work function", "of": {"face": "(1 1 0)", "termination": "half a plane of Pt, with LaPt2In at 1.35 Å beneath it as cut"}, "method": {"name": "r²SCAN on a slab", "program": "dft", "known_error": "In our r²SCAN tests, work functions were 0.2 eV too low on average and up to 0.7 (37 faces of 16 crystals), and five elements' mean surface energies within 21% of measurement; compounds' are untested."}, "notes": ["The surface stress is rough: in our test on one face of a metal, it went from 0.8 to 1.9 N/m with the mesh and the thickness.", "The cut leaves half of one plane on each side, and a face that ends in a whole plane can have very different values.", "The cut breaks 19.1 La–Pt (3.19 Å), 14.3 Pt–In (3.19 Å), 14.3 Pt–Pt (2.74 Å) and 4.8 La–In (3.33 Å) bonds per nm², for the two new faces together.", "The slab is bare and stoichiometric. A learned potential (PET-OMat) chose its cut and starting positions, from which r²SCAN relaxed it. A reconstruction may have been missed, and no other thickness was tried.", "The values leave out spin–orbit coupling."], "caution": "Some of these results are doubtful; see the notes after them.", "values": {"surface_energy_J_per_m2": 1.19, "work_function_eV": 3.98, "tensile_surface_stress_averaged_over_directions_N_per_m": 1.7, "outer_atoms_move_out_from_slab_middle_A": {"Pt": -0.18}}, "structure": {"cell": {"a": 7.698}, "sites": [["La", "4a", 0, 0, 0], ["Pt", "16e", 0.6242, 0.6242, 0.6242], ["In", "4c", 0.25, 0.25, 0.25]], "relaxed_in": "r²SCAN", "starting_structure": "a calculated one from the Materials Project", "slab": {"atoms": 30, "thickness_A": 13.6, "surface_cell": {"a": 5.44, "b": 7.7, "gamma": 90.0}}}, "ground_state": {"method": "r²SCAN", "program": "dft", "energy_above_hull_meV_per_atom": 0, "magnetic_order": "none"}, "notes_on_the_results": {"notes": ["Relaxing moves In atoms by up to 1.5 Å, so the values are of a face that has rearranged, and may no longer end as it was cut.", "Another cut of this face gives 1.29 J/m², as the mean of its two sides."]}, "run_times": {"this_property": ["The learned potential PET-OMat, first guess at the structure, which DFT may not use (6 atoms): 10 s on 4 vCPUs (Intel Xeon).", "The learned potential PET-OMat, screening and relaxations of candidate slabs, 3 runs (at most 112 atoms): from 64 s (1 face) to 2.9 min (7 faces) on 16 vCPUs (AMD EPYC), summing to 5.2 min.", "r²SCAN relaxation in a fixed cell, 5 runs (cell with vacuum): from 38 s (24 atoms, 49 k-points, 5 steps) to 3.1 min (48 atoms, 28 k-points, 5 steps) on 16 vCPUs (AMD EPYC), summing to 7.9 min.", "r²SCAN single point, 7 runs: from 30 s (24 atoms, 100 k-points, cell with vacuum) to 3.2 min (48 atoms, 60 k-points, cell with vacuum) on 16 vCPUs (AMD EPYC), summing to 11 min.", "r²SCAN single point, 2 runs (6 atoms): 58 s (1,500 k-points) and 1.7 min (1,920 k-points) on 4 vCPUs (AMD EPYC).", "Together these used 6.5 vCPU-hours.", "These runs were for 5 cuts of its faces together."]}}